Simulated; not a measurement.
{"fragment": "N2H4", "formula": "H4N2", "covered_by": "(Cp)*, 3 in the cell, or 1.9 a nm²", "abbreviations": {"Cp": "cyclopentadienyl, C5H5"}, "face": "Ru(0001)", "about": "Part of a network of reactions for the thermal atomic layer deposition of Ru on itself. The slab was cut from the crystal at rev-vdW-DF2's lattice (a = 2.711, c = 4.276 Å), and is 6.4 Å thick, with its lowest 50% of atoms held. In rev-vdW-DF2's tests of this slab with Cl, CO and an adatom, a finer k-mesh than the energies' moved an energy of adsorption by up to 0.01 eV (0.5%), a wider cell (where the site was the same) by 0.01 eV (0.6%), and more held layers by 0.07 eV (3.3%), where the percentages are of those energies' mean size.", "method": "Plane-wave PAW DFT in our DFT code. rev-vdW-DF2 made the structures and vibrations, from starts that learned potentials proposed, and r²SCAN+rVV10, optB88-vdW and RPBE are single points on those structures. optB88-vdW is close kin to rev-vdW-DF2, so their agreement shows little. RPBE has no dispersion, so it binds large fragments too weakly, to the slab and to each other. A star marks what is adsorbed. Energies are electronic, with no zero-point energy unless they say so. PET-MAD ran with D3 dispersion. The slab is Ru100, with its lowest 50 atoms held, in a cell of 1.59 nm² by 22.5 Å, with a dipole correction. Its k-mesh is 2×2 shifted for structures and 3×3 shifted for energies, which are extrapolated from a Gaussian smearing of 0.2 eV. Each energy had a search for lower electronic states. rev-vdW-DF2's also tested for a magnet, and the other methods have spin only where it found one. In a bond or a structure the slab's atoms are marked (s) and the layer's (l), and z is from the slab's highest atom under the layer alone. Atoms count as bonded within 1.22 times the sum of their covalent radii plus 0.1 Å, and hollows of different stacking aren't told apart. Wavenumbers are with the slab held still, so by the reduced mass the stretch of a bond to one of its atoms is too low, by up to about half where that atom is much the lighter. The layer is held still too, so the stretch of a heavy atom's bond to one of its light atoms can be several times too low. The layer's copies are spectators, and whatever the equation names is added to them. Every structure has that same count, which stay whole on the slab but are arranged anew, and its energy is taken against the layer alone, as its own search arranged it, which needn't be the lowest way. What is added can squeeze the spectators into the rest of a small cell, which can cost more than on a wide face at this coverage. Only a metal atom that is added, bare or in a complex, may bond to spectators, and not if one of its ligands is their like. Any other bond to one counts as another species, and so as another step. Whether such a layer would form, or last at a process's temperature, isn't tested here.", "the_layer_alone_in_rev-vdW-DF2": {"copies_by_their_bonds": {"C to 1 Ru (×5)": 3}}, "known_errors": ["Against 9 binding energies of H, O and small molecules on Ru, Rh and Ir, derived from measurements, the mean absolute error was 0.33 eV (29% of the mean size) in rev-vdW-DF2, 0.49 (43%) in r²SCAN+rVV10, 0.33 (29%) in optB88-vdW and 0.29 (25%) in RPBE. In rev-vdW-DF2, all of them were too strong. RPBE's error is mostly that of NH₃ and two alkanes, which it binds too weakly or not at all. In rev-vdW-DF2, 7 differences between them of over 0.2 eV (0.61 on average) were 25% off, and 100% had the right sign. So rev-vdW-DF2 missed our pass mark (0.2 eV and 25%, with differences under 50% off and 85% right in sign). Trends between faces are barely tested. No measured case had a halogen, a precursor or a large ligand, or was on Mo or a compound.", "That check is of clean faces. Among spectators only two values were checked, water's binding among O on Ru and CO's barrier to burning among O on Rh (with 0.44 of a layer, against the measured 0.5), and the mean absolute error was 0.18 eV (20% of the mean size) in rev-vdW-DF2, 0.33 (37%) in r²SCAN+rVV10, 0.18 (21%) in optB88-vdW and 0.27 (30%) in RPBE. These are too few for a pass.", "A lower arrangement may exist. A fragment that is no step's reactant has seldom had such a start.", "Of 161 random states and tops on covered faces, a search twice as long from another seed found one lower by over 0.1 eV for 29 (18%), by 1.12 eV at most, and only a higher one for 25. It found one for 1 of the 2 that had none.", "In 14 random cases with no spin in the narrower cells, VASP's r²SCAN+rVV10 gave the saddles' heights over their two ends within 0.008 eV of this program's on average (1.0% of their mean size), and 0.04 eV at worst."], "search": "The learned potential PET-MAD relaxed 73 starts, and then 32 changes to the lowest. Another learned potential relaxed the lowest again. DFT relaxed 4 of the proposed structures.", "reaction": "N2H4(g) → N2H4*", "its_energy_eV": {"covered": {"rev-vdW-DF2": -1.29, "r²SCAN+rVV10": -1.46, "optB88-vdW": -1.23, "RPBE": -0.11, "range": "1.35 eV, 132% of their mean size (0.23 eV without RPBE)", "signs": "agree"}, "clean": {"rev-vdW-DF2": -1.74, "r²SCAN+rVV10": -1.91, "optB88-vdW": -1.68, "RPBE": -0.78}}, "rise_from_the_clean_face_eV": {"rev-vdW-DF2": 0.45, "r²SCAN+rVV10": 0.45, "optB88-vdW": 0.45, "RPBE": 0.67, "range": "0.22 eV, 44% of their mean size (0.00 eV without RPBE)", "signs": "agree"}, "in_rev-vdW-DF2": {"bonded": "N to 1 Ru (×2)", "bonded_on_the_clean_face": "N to 1 Ru (×2)", "bonds_to_the_slab_Å": {"N1–Ru(s)": [2.23], "N4–Ru(s)": [2.19]}, "own_bonds_Å": {"N1–H2": 1.03, "N1–H3": 1.03, "N1–N4": 1.47, "N4–H5": 1.03, "N4–H6": 1.03}, "bader_charge_e": 0.12, "bader_charges_e": {"N1": -0.69, "H2": 0.36, "H3": 0.38, "N4": -0.69, "H5": 0.38, "H6": 0.38}, "work_function_eV": {"the_layer_alone": 3.97, "with_it": 3.45}, "wavenumbers_cm-1": "126 154 174 300 395 475 497 840 1009 1041 1130 1317 1519 1530 3203 3242 3300 3344", "to_the_nearest_spectators_Å": ["H2–H(l) 2.08", "H3–H(l) 3.12", "H6–H(l) 3.30"], "structure_Å": "N1 0.00 0.00 2.06; H2 0.68 0.12 2.82; H3 -0.81 0.62 2.22; N4 -0.52 -1.38 2.05; H5 -1.31 -1.48 2.69; H6 0.25 -2.01 2.32; Ru(s) 0.48 0.49 -0.05; Ru(s) -0.86 -1.85 -0.06; H(l) 2.69 0.62 2.58; H(l) -0.40 3.72 2.37; H(l) -0.52 -5.21 2.52"}, "notes": ["Some of the clean face's values are from a cell of another width."], "run_times": ["a search for a fragment's layers with the learned potential PET-MAD (180 atoms): 3,117 s on 16 vCPUs (AMD EPYC).", "anneals by molecular dynamics, and relaxations with a learned potential, and not DFT (130 atoms): 112 s on one shared H100.", "relaxations with a learned potential, and not DFT, 2 runs (130 to 136 atoms): 1 to 3 s each on one shared H100.", "rev-vdW-DF2 relaxation of a slab in our DFT code, 8 runs (130 to 136 atoms): 353 to 869 s each on 16 vCPUs (AMD EPYC, Intel Xeon).", "rev-vdW-DF2 single point on a slab in our DFT code, with a search for lower electronic states, 4 runs (130 to 136 atoms): 76 to 5,565 s each on 16 vCPUs (AMD EPYC, Intel Xeon).", "a search for a fragment's poses with the learned potential PET-MAD (106 atoms): 143 s on 16 vCPUs (AMD EPYC).", "a search for a fragment's poses among spectators with the learned potential PET-MAD (136 atoms): 474 s on 16 vCPUs (Intel Xeon).", "r²SCAN+rVV10 single point on a slab in our DFT code, with a search for lower electronic states, 2 runs (130 to 136 atoms): 429 to 433 s each on 16 vCPUs (AMD EPYC).", "optB88-vdW single point on a slab in our DFT code, with a search for lower electronic states, 2 runs (130 to 136 atoms): 132 to 147 s each on 16 vCPUs (AMD EPYC, Intel Xeon).", "RPBE single point on a slab in our DFT code, with a search for lower electronic states, 2 runs (130 to 136 atoms): 122 to 126 s each on 16 vCPUs (AMD EPYC).", "rev-vdW-DF2 force constants of an adsorbate by finite differences in our DFT code (136 atoms): 2,106 s on 16 vCPUs (Intel Xeon)."]}